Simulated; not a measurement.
{"formula": "Mn3Co3Si2", "space_group": "R3m", "property": "electric field gradients and quadrupole couplings", "method": {"name": "r²SCAN", "program": "dft", "known_error": "In our tests on 74 crystals, none a known magnet or with a U, 83 quadrupole couplings lay typically 10% from the measured ones, but small ones can be far off, and in four salts with nearly degenerate d orbitals Fe's Mössbauer splittings were mostly 1.6 to 3 times too large."}, "notes": ["The gradients are for atoms at rest. Vzz is the tensor's principal value of largest size. A coupling is the size of eQVzz/h, for the isotope's tabulated quadrupole moment Q (Stone, IAEA, INDC(NDS)-0833, 2021). A site's number counts its element's sites in the structure's order.", "The gradients are those of the magnetic state, whose order, uneven filling of the orbitals or slight distortion can give a site a gradient or an asymmetry that the structure's symmetry forbids. Where it makes a site's atoms differ, the largest is given. An NQR line leaves out the hyperfine field of that order, which would split it.", "The remaining notes are on the crystal's structure and ground state.", "r²SCAN puts the magnetic metals Cr, Fe and Co too low in energy beside many of their compounds, so one that has been made can seem unstable, most of all where that element is among its competing phases.", "r²SCAN can give a metal moments that are too large, or that the real one lacks, and can choose the wrong order.", "r²SCAN's large moments on Mn made several metals' volumes over 5% too large in our tests."], "structure": {"cell": {"a": 3.99, "c": 19.508}, "sites": [["Mn", "3a", 0, 0, 0], ["Mn", "3a", 0, 0, 0.1271], ["Mn", "3a", 0, 0, 0.5027], ["Co", "3a", 0, 0, 0.3778], ["Co", "3a", 0, 0, 0.6255], ["Co", "3a", 0, 0, 0.8748], ["Si", "3a", 0, 0, 0.254], ["Si", "3a", 0, 0, 0.748]], "relaxed_in": "r²SCAN", "starting_structure": "a guess, made by putting other elements into another crystal's structure, and relaxing or resizing it with learned potentials"}, "values": {"sites": {"Mn1": {"Vzz_1e21_V_per_m2": 1.29, "asymmetry": 0.0, "isotope": "55Mn", "quadrupole_coupling_size_MHz": 10.3, "highest_NQR_line_MHz": 3.08}, "Mn2": {"Vzz_1e21_V_per_m2": 0.47, "asymmetry": 0.0, "isotope": "55Mn", "quadrupole_coupling_size_MHz": 3.74, "highest_NQR_line_MHz": 1.12}, "Mn3": {"Vzz_1e21_V_per_m2": -0.11, "asymmetry": 0.0, "isotope": "55Mn", "quadrupole_coupling_size_MHz": 0.89, "highest_NQR_line_MHz": 0.267}, "Co1": {"Vzz_1e21_V_per_m2": 1.23, "asymmetry": 0.0, "Vzz_axis": "along c (along its bonds to Mn and Si)", "isotope": "59Co", "quadrupole_coupling_size_MHz": 12.5, "highest_NQR_line_MHz": 2.68}, "Co2": {"Vzz_1e21_V_per_m2": 1.18, "asymmetry": 0.0, "Vzz_axis": "along c (along its bonds to Mn and Si)", "isotope": "59Co", "quadrupole_coupling_size_MHz": 12.0, "highest_NQR_line_MHz": 2.56}, "Co3": {"Vzz_1e21_V_per_m2": 0.29, "asymmetry": 0.0, "Vzz_axis": "along c (along its bonds to Mn and Si)", "isotope": "59Co", "quadrupole_coupling_size_MHz": 2.94, "highest_NQR_line_MHz": 0.631}, "Si1": {"Vzz_1e21_V_per_m2": -0.84, "asymmetry": 0.0}, "Si2": {"Vzz_1e21_V_per_m2": 0.73, "asymmetry": 0.0}}}, "ground_state": {"method": "r²SCAN", "program": "dft", "energy_above_hull_meV_per_atom": 23, "magnetic_order": "ferrimagnetic"}, "notes_on_the_results": {"notes": ["By Löwdin's projections, Co1's d orbitals hold 7.95 electrons, and dxy + dx²−y² − (dxz + dyz)/2 − dz² is +0.04, with z along the axis of Vzz; Co2's d orbitals hold 7.96 electrons, and dxy + dx²−y² − (dxz + dyz)/2 − dz² is +0.04, with z along the axis of Vzz; Co3's d orbitals hold 7.93 electrons, and dxy + dx²−y² − (dxz + dyz)/2 − dz² is −0.01, with z along the axis of Vzz. These counts move charge from anions to cations, so they compare only between sites with like neighbours, and to about 0.03 electron. A positive imbalance makes Vzz more positive, but uneven p orbitals, which aren't counted, often outweigh it.", "At Mn1, Mn2, Mn3, Si1 and Si2, a coarser mesh of k-points may change the gradient by up to a quarter, or by 0.04 × 10²¹ V/m² where it is small."]}, "run_times": {"this_property": ["r²SCAN single point with electric field gradients, 2 runs (8 atoms, spin-polarised): 48 s (2,048 k-points) and 2.2 min (5,324 k-points) on 16 vCPUs (AMD EPYC).", "r²SCAN single point (8 atoms, 1,323 k-points, spin-polarised): 40 s on 16 vCPUs (AMD EPYC).", "Together these used 59 vCPU-minutes."]}}